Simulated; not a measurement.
{"formula": "BiHgCl3", "space_group": "P-1", "property": "orbital make-up of the electronic states", "method": {"name": "r²SCAN+rVV10, with Löwdin's projections of the states", "program": "our DFT code", "known_error": "In our tests on 61 crystals, our DFT code and VASP agreed within 0.05 eV on a centre and 1 point on a share nine times in ten, but another choice of orbitals often changes a share by 10 to 60% of itself, and typically moves a centre by 0.1 eV, or by 0.3 for an early metal's d and 0.7 for a metal's p."}, "notes": ["Our DFT code projects the states on free atoms' orbitals, made orthogonal by Löwdin's method, and our own script averages over energy, so counts and shares are approximate.", "A shell's centre is the mean energy of the middle 80% of its filled states, over all its element's atoms, and its marks are the means around their 10% and 90% points. Its count includes its share of the bonds, so a formally empty shell has one too.", "Energies are from the valence-band top, and states are counted down to −17 eV. A shell may have gaps between its marks, so its centre is a mean and needn't be a level. Weight in a distant band can pull a mark far out, and the centre too.", "The shares of the highest filled and the lowest empty state are means over any states that are degenerate with them. Those within 0.3 eV can differ, since a flatter band nearby can outweigh that state.", "The rest of the states lies in shells that aren't named, such as most elements' outer s, or in no orbital, as between the atoms. Most metals' empty p shells aren't projected on, so their neighbours' counts and shares take in part of that weight.", "These states are calculated without spin–orbit coupling, which would split Bi 6p and Hg 5d.", "The remaining notes are on the crystal's structure and ground state.", "Without spin–orbit coupling, the gap in r²SCAN+rVV10 of a compound of Pb, Bi or Po can be far wider than the real one, as it is in PbTe and Bi₂Te₃.", "With spin–orbit coupling a gap in r²SCAN+rVV10 is usually too narrow, so it needn't be nearer the real one than the gap without."], "caution": "The crystal's structure or ground state is in some doubt; see the notes after the results.", "values": {"filled_shells": {"Bi 6s": {"electrons_per_atom": 2.0, "centre_eV": -10.24, "lower_mark_eV": -12.8, "upper_mark_eV": -4.2}, "Bi 6p": {"electrons_per_atom": 2.1, "centre_eV": null, "lower_mark_eV": null, "upper_mark_eV": -0.9}, "Hg 5d": {"electrons_per_atom": 9.9, "centre_eV": -6.06, "lower_mark_eV": -6.5, "upper_mark_eV": -5.2}, "Cl 3p": {"electrons_per_atom": 5.5, "centre_eV": -2.86, "lower_mark_eV": -4.9, "upper_mark_eV": -1.7}}, "shares_within_0.3_eV_of_the_valence_band_top_percent": {"Cl 3p": 40, "Bi 6p": 21, "Bi 6s": 2, "Hg 5d": 1, "the rest": 36}, "shares_within_0.3_eV_of_the_conduction_band_bottom_percent": {"Bi 6p": 58, "Cl 3p": 11, "Hg 5d": 2, "the rest": 29}, "shares_of_the_highest_filled_state_percent": {"Cl 3p": 40, "Bi 6p": 20, "Bi 6s": 2, "Hg 5d": 1, "the rest": 36}, "shares_of_the_lowest_empty_state_percent": {"Bi 6p": 61, "Cl 3p": 8, "Hg 5d": 2, "the rest": 29}}, "structure": {"cell": {"a": 5.789, "b": 7.096, "c": 7.617, "alpha": 72.46, "beta": 76.55, "gamma": 64.75}, "sites": [["Bi", "2i", 0.1932, 0.1867, 0.687], ["Hg", "2i", 0.2485, 0.456, 0.8686], ["Cl", "2i", 0.2554, 0.7814, 0.963], ["Cl", "2i", 0.2915, 0.4678, 0.3907], ["Cl", "2i", 0.7015, 0.0072, 0.6549]], "relaxed_in": "r²SCAN+rVV10", "starting_structure": "a calculated one from the Open Quantum Materials Database"}, "ground_state": {"method": "r²SCAN+rVV10", "program": "our DFT code", "energy_above_hull_meV_per_atom": 46, "magnetic_order": "none"}, "notes_on_the_results": {"notes": ["Part of Bi 6p lies far down, among the s bands, which pull its lower mark down to −12.1 eV, and can pull its centre too, which comes out at −4.16 eV, so neither is given as a value.", "The remaining notes are on the crystal's structure and ground state.", "The crystal's relaxation moved far from the starting structure.", "The crystal's strongest bonds, judged by their lengths, formed layers before its relaxation, and now form a three-dimensional network."]}, "run_times": {"this_property": ["Our DFT code, r²SCAN+rVV10 single point with density of states (10 atoms, 80 k-points, 792-point k-mesh for the density of states): 52 s on 16 vCPUs (Intel Xeon)."]}}